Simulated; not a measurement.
{"formula": "C18H14BrN", "space_group": "P1", "property": "refractive index and optical absorption", "method": {"name": "r²SCAN+rVV10 by independent particles, moved to HSE06's gap, without excitons, local fields, phonons or spin–orbit coupling", "program": "dft", "known_error": "In our tests on three crystals of molecules or rare-gas atoms the refractive index was 6 to 9% too high, partly because their relaxed cells are denser than the measured ones."}, "notes": ["Local fields, which are strong in a molecule or a molecular ion, would lower the index most along its bonds, and can halve the birefringence.", "The onsets rest on HSE06's gap, which is too narrow in such crystals, and leave out excitons, which lower a real edge and so take back much of that error, or reverse it. In our two tests, that gap lay 0.3 and 0.4 eV above the measured edge of absorption.", "Coordinates of k are in the reciprocal axes of the conventional cell.", "The remaining notes are on the crystal's structure and ground state.", "In a crystal of molecules, the gap in r²SCAN+rVV10 was typically 35 to 45% narrower than by G₀W₀ in our tests."], "caution": "The crystal's structure or ground state is in some doubt; see the notes after the results.", "structure": {"cell": {"a": 6.891, "b": 9.01, "c": 12.026, "alpha": 79.04, "beta": 74.05, "gamma": 88.84}, "sites": [["C", "1a", 0, 0, 0], ["C", "1a", -0.0127, 0.8706, 0.9365], ["C", "1a", 0.0644, 0.0074, 0.4455], ["C", "1a", 0.0971, 0.4402, 0.8423], ["C", "1a", 0.1385, 0.2571, 0.2618], ["C", "1a", 0.1227, 0.2526, 0.6799], ["C", "1a", 0.2415, 0.0944, 0.4178], ["C", "1a", 0.1926, 0.065, 0.9887], ["C", "1a", 0.276, 0.2204, 0.3268], ["C", "1a", 0.283, 0.4216, 0.7645], ["C", "1a", 0.2937, 0.3267, 0.6849], ["C", "1a", 0.3675, 0.6845, 0.2986], ["C", "1a", 0.3822, 0.8266, 0.2273], ["C", "1a", 0.4663, 0.5552, 0.0064], ["C", "1a", 0.3909, 0.8754, 0.6675], ["C", "1a", 0.4302, 0.7835, 0.5833], ["C", "1a", 0.5359, 0.5978, 0.2995], ["C", "1a", 0.5222, 0.8831, 0.7354], ["C", "1a", 0.5701, 0.8815, 0.154], ["C", "1a", 0.6023, 0.6982, 0.5681], ["C", "1a", 0.6615, 0.4946, 0.995], ["C", "1a", 0.6785, 0.3337, 0.0598], ["C", "1a", 0.722, 0.3698, 0.9255], ["C", "1a", 0.6959, 0.7968, 0.7214], ["C", "1a", 0.7322, 0.7034, 0.6375], ["C", "1a", 0.7222, 0.6544, 0.2258], ["C", "1a", 0.742, 0.796, 0.1514], ["C", "1a", 0.8138, 0.2012, 0.2197], ["C", "1a", 0.8349, 0.307, 0.1217], ["C", "1a", 0.8275, 0.8728, 0.8776], ["C", "1a", 0.8439, 0.8025, 0.7868], ["C", "1a", 0.9232, 0.3636, 0.8419], ["C", "1a", 0.9252, 0.0441, 0.3809], ["C", "1a", 0.9389, 0.2713, 0.7589], ["C", "1a", 0.9612, 0.1684, 0.2869], ["C", "1a", 0.9443, 0.842, 0.0707], ["H", "1a", 0.0335, 0.9099, 0.5169], ["H", "1a", 0.0928, 0.5152, 0.9035], ["H", "1a", 0.067, 0.7834, 0.0985], ["H", "1a", 0.1681, 0.3565, 0.192], ["H", "1a", 0.131, 0.1826, 0.615], ["H", "1a", 0.1301, 0.8263, 0.8937], ["H", "1a", 0.3521, 0.0658, 0.4667], ["H", "1a", 0.2502, 0.8944, 0.2289], ["H", "1a", 0.4112, 0.2909, 0.307], ["H", "1a", 0.2576, 0.9434, 0.6794], ["H", "1a", 0.4165, 0.4815, 0.7662], ["H", "1a", 0.3283, 0.7784, 0.5295], ["H", "1a", 0.5363, 0.2712, 0.1024], ["H", "1a", 0.5227, 0.4886, 0.3577], ["H", "1a", 0.4914, 0.9585, 0.7981], ["H", "1a", 0.6001, 0.3259, 0.8988], ["H", "1a", 0.5782, 0.9922, 0.0985], ["H", "1a", 0.6344, 0.6269, 0.5026], ["H", "1a", 0.6765, 0.1302, 0.2528], ["H", "1a", 0.7785, 0.5751, 0.9918], ["H", "1a", 0.6916, 0.9326, 0.9109], ["H", "1a", 0.7878, 0.9748, 0.4025], ["H", "1a", 0.8051, 0.2127, 0.7557], ["H", "1a", 0.8655, 0.6353, 0.6268], ["H", "1a", 0.8546, 0.5871, 0.2258], ["H", "1a", 0.8807, 0.0803, 0.0022], ["H", "1a", 0.9724, 0.3772, 0.0852], ["H", "1a", 0.9806, 0.7411, 0.7579], ["N", "1a", 0.3042, 0.5987, 0.0174], ["N", "1a", 0.3517, 0.1143, 0.9783], ["Br", "1a", 0.1118, 0.6052, 0.3976], ["Br", "1a", 0.548, 0.2932, 0.5811]], "relaxed_in": "r²SCAN+rVV10", "starting_structure": "a measured one from the Crystallography Open Database"}, "values": {"refractive_index_at_long_wavelengths": 1.83, "electronic_permittivity": 3.35, "refractive_index_at_589_nm": 1.9, "refractive_index_at_589_nm_by_polarisation": {"along b": 1.78, "at 39° from c": 1.89, "at 22° from a": 2.01}, "birefringence_at_long_wavelengths": 0.187, "birefringence_at_589_nm": 0.231, "abbe_number": 16, "onset_of_direct_absorption_at_1_per_μm_eV": 3.95, "onset_above_band_gap_eV": 0.03, "onset_of_direct_absorption_at_10_per_μm_eV": 3.95, "direct_absorption_at_589_nm_per_μm": 0, "efficiency_of_an_ideal_solar_cell_0.5_μm_thick_by_direct_absorption_percent": 0.0}, "ground_state": {"method": "r²SCAN+rVV10", "program": "dft", "energy_above_hull_meV_per_atom": 265, "magnetic_order": "none"}, "notes_on_the_results": {"notes": ["Every transition is moved up by 0.73 eV, which makes the least direct gap 3.95 eV, as in HSE06. The band gap in HSE06 is 3.92 eV, and without phonons nothing is absorbed between the two.", "The transition across r²SCAN+rVV10's least direct gap, at the zone-boundary point k = (0, 0.5, 0), is allowed: its Kane energy 2|p|²/m is 1.24 eV, as a mean over polarisations.", "Some polarisation reaches 1 per μm at 3.95 eV, and at 4.50 eV all of them do, a spread of 0.55 eV. The first polarisation lies at 21° from c and the last at 34° from c, 48° apart. In between, the strongest absorption falls back to 0.22 per μm, at 4.44 eV.", "Up to 11 eV, the mean ε₂, smoothed by 0.1 eV, has 5 peaks, of which the lowest in energy and the most prominent are 5.1 at 4.1 eV, 3.7 at 5.3 eV, 4.2 at 6.0 eV and 2.0 at 8.0 eV.", "The remaining notes are on the crystal's structure and ground state.", "The crystal's relaxation moved far from the starting structure.", "Its volume ends 7% smaller and its cell's b ends 8% shorter than in the measured structure from which it began. The calculation leaves out thermal and zero-point expansion."]}, "run_times": {"this_property": ["HSE06 single point with band energies (68 atoms, 12 k-points, bands at 7 k-points): 81 s on 32 vCPUs (Intel Xeon).", "r²SCAN+rVV10 single point with independent-particle optics (68 atoms, 24 k-points, 12-point k-mesh for the optics, 266 bands, k·p interpolation between the k-points): 1.8 min on 16 vCPUs (Intel Xeon).", "r²SCAN+rVV10 single point with independent-particle optics (68 atoms, 24 k-points, 1 k-point for the optics, 96 empty bands): 74 s on 16 vCPUs (Intel Xeon).", "Together these used 92 vCPU-minutes."]}}